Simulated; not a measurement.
{"formula": "Pb4GeTe5", "space_group": "I4", "property": "refractive index and optical absorption", "method": {"name": "r²SCAN with spin–orbit coupling, by independent particles, with the shift that would give HSE06's gap without the coupling, and without excitons, local fields or phonons", "program": "dft", "known_error": "In our tests it missed 15 measured gaps of compounds of Tl, Pb or Bi by 0.4 eV on average, mostly too low, and eight refractive indices were 4% too high."}, "notes": ["Each transition is smeared by 0.1 eV, which limits how well an onset is placed.", "The remaining notes are on the crystal's structure and ground state.", "The ground state's two gaps alone don't show whether spin–orbit coupling has inverted the bands.", "Without spin–orbit coupling, the gap in r²SCAN+rVV10 of a compound of Pb, Bi or Po can be far wider than the real one, as it is in PbTe and Bi₂Te₃.", "With spin–orbit coupling a gap in r²SCAN+rVV10 is usually too narrow, unless the bands are inverted, so it needn't be nearer the real one than the gap without."], "caution": "Some of these results are doubtful; see the notes after them.", "values": {"refractive_index_at_long_wavelengths": 5.76, "electronic_permittivity": 33.2, "refractive_index_at_589_nm": 5.18, "refractive_index_at_589_nm_by_polarisation": {"across c": 4.89, "along c": 5.88}, "birefringence_at_long_wavelengths": 0.695, "birefringence_at_589_nm": 0.988, "abbe_number": null, "onset_of_direct_absorption_at_1_per_μm_eV": 0.46, "onset_above_band_gap_eV": 0.03, "onset_of_direct_absorption_at_10_per_μm_eV": 0.95, "direct_absorption_at_589_nm_per_μm": 110, "efficiency_of_an_ideal_solar_cell_0.5_μm_thick_by_direct_absorption_percent": 10.9}, "structure": {"cell": {"a": 10.099, "c": 6.457}, "sites": [["Pb", "8c", 0.0949, 0.3028, 0], ["Ge", "2a", 0, 0, 0.4697], ["Te", "2a", 0, 0, 0.0404], ["Te", "8c", 0.0977, 0.2852, 0.5131]], "relaxed_in": "r²SCAN+rVV10", "starting_structure": "a calculated one from the Alexandria database"}, "ground_state": {"method": "r²SCAN+rVV10", "program": "dft", "energy_above_hull_meV_per_atom": 26, "magnetic_order": "none"}, "notes_on_the_results": {"notes": ["Every transition is moved up by 0.13 eV, which without the coupling would make the least direct gap 1.21 eV, as in HSE06. The coupling narrows r²SCAN's least direct gap by 0.77 eV, to 0.31 eV, which the shift makes 0.44 eV. It narrows r²SCAN's band gap by 0.78 eV, and the same change turns the 1.21 eV in HSE06 into 0.43 eV.", "The polarisations' onsets lie close together: their spread, from where one reaches 1 per μm to where all do, is 0.01 eV.", "Up to 7 eV, the mean ε₂, smoothed by 0.1 eV, has a peak of 52 at 2.0 eV.", "Light of 589 nm lies above the direct gap, so the index there is the real part of a complex one, which we haven't tested and which can change fast with the wavelength. The mean index doesn't rise from 656 nm to 486, where it is 6.09 and 2.93, so it has no Abbe number.", "Sunlight (AM1.5G) offers 66.8 mA/cm² above the band gap of 0.43 eV, of which a film 500 nm thick on a mirror, with no reflection at its front, absorbs 66.1. With only the radiative loss of a perfect absorber with that gap, a film's efficiency would be 10.9%.", "Without the coupling, by the same functional and shift, absorption would reach 1 per μm at 1.30 eV, which is 0.09 eV above its band gap of 1.21 eV; at 589 nm the absorption would be 89 per μm and the index 6.81; a film's efficiency would be 30.9%.", "The coupling could be strong enough here to have inverted the bands, which this crystal's symmetry wouldn't show. If it has, this isn't an ordinary insulator's spectrum."]}, "run_times": {"this_property": ["r²SCAN single point, 2 runs (10 atoms): 11 s (32 k-points) and 28 s (160 k-points) on 4 vCPUs (Intel Xeon).", "r²SCAN single point with band energies, 3 runs (10 atoms, 32 k-points): from 15 s (bands at 10 k-points) to 34 s (bands at 43 k-points) on 4 vCPUs (Intel Xeon), summing to 78 s.", "HSE06 single point with band energies (10 atoms, 45 k-points, bands at 5 k-points): 56 s on 16 vCPUs (Intel Xeon).", "r²SCAN+SOC single point with band energies (10 atoms, 32 k-points, with a search for the band edges over many further k-points): 21 s on 16 vCPUs (Intel Xeon).", "r²SCAN+SOC ground state and band symmetries (10 atoms, 4×4×4 k-mesh): 1.7 min on 16 vCPUs (Intel Xeon).", "r²SCAN+SOC single point with independent-particle optics (10 atoms, 7×7×7 k-mesh, 14×14×14 k-mesh for the optics, 264 bands): 22 min on 16 vCPUs (Intel Xeon).", "r²SCAN single point with independent-particle optics (10 atoms, 7×7×7 k-mesh, 14×14×14 k-mesh for the optics, 132 bands): 3.4 min on 16 vCPUs (Intel Xeon).", "r²SCAN single point with independent-particle optics (10 atoms, 48 k-points, 12-point k-mesh for the optics, 132 bands, k·p interpolation between the k-points): 88 s on 4 vCPUs (Intel Xeon).", "Together these used 7.7 vCPU-hours."]}}